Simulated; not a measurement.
{"formula": "Ca2RhIr3", "space_group": "R-3m", "property": "plasma frequency and Fermi velocity", "method": {"name": "r²SCAN", "program": "The DFT code and BoltzTraP2 26.3.1", "known_error": "In our tests on 28 metals, its plasma frequencies missed the measured ones by 13% in the median and were mostly too high, most of all in the magnets Fe and FeSn, at 1.7 and 2.6 times the measured."}, "notes": ["BoltzTraP2 interpolated the bands from 1943 irreducible k-points. The sums over the Fermi surface are at 300 K, without spin–orbit coupling. The plasma frequency is Drude's, unscreened. All electrons are taken to have one mean free path λ, which isn't calculated. Correlations that make electrons heavier are left out.", "These are the figures of the magnetic order that is given, and can change much with that order."], "caution": "The crystal's structure or ground state is in some doubt; see the notes after the results.", "structure": {"cell": {"a": 5.279, "c": 13.226}, "sites": [["Ca", "6c", 0, 0, 0.3759], ["Rh", "3a", 0, 0, 0], ["Ir", "9d", 0.5, 0, 0.5]], "relaxed_in": "r²SCAN", "starting_structure": "a calculated one from the Alexandria database"}, "values": {"plasma_frequency_eV": 3.89, "rms_fermi_velocity_1e5_m_per_s": 3.87, "resistivity_times_mean_free_path_1e-16_ohm_m2": 14.5, "lowest_plasma_frequency_eV": 3.39, "highest_plasma_frequency_eV": 4.12, "resistivity_times_mean_free_path_along_best_axis_1e-16_ohm_m2": 13.1, "resistivity_times_mean_free_path_along_worst_axis_1e-16_ohm_m2": 18.7}, "ground_state": {"method": "r²SCAN", "program": "dft", "energy_above_hull_meV_per_atom": 8, "magnetic_order": "antiferromagnetic", "kind_of_order_is_decided_in_this_method": false}, "notes_on_the_results": {"notes": ["The plasma frequency is 4.12 eV in the ab plane and 3.39 along c, with a root mean square of 3.89. On their own k-mesh, these sums have 0.69 states per eV and atom at the Fermi level.", "The resistivity times λ is 13.1 × 10⁻¹⁶ Ω m² in the ab plane and 18.7 along c, with a harmonic mean of 14.5.", "The remaining notes are on the crystal's structure and ground state.", "The magnetic order is undecided, since the lowest states are too close to rank with confidence. DFT often gives a metal weak moments that the real one lacks, so this one's may not be real.", "Spin–orbit coupling takes the ground state's density of states at the Fermi level from 0.72 to 0.88 per eV per atom. So large a change may come from a sharp peak, and is then unreliable.", "The moments vanish in a run with spin–orbit coupling, so the magnetic order that is given may exist only without it."]}, "run_times": {"this_property": ["r²SCAN single point with band energies, 13 runs (12 atoms, 512 k-points, spin-polarised): from 26 s (bands at 48 k-points) to 80 s (bands at 486 k-points) on 16 vCPUs, summing to 13 min.", "BoltzTraP2, band interpolation and Boltzmann transport, 5 runs (12 atoms, 28 bands): from 8 s (48 irreducible k-points) to 38 s (1,943 irreducible k-points) on 4 vCPUs (AMD EPYC), summing to 84 s.", "Together these used 3.6 vCPU-hours."]}}